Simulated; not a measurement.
{"formula": "NaLiAg2I4", "space_group": "I-4", "property": "refractive index and optical absorption", "method": {"name": "r²SCAN+rVV10 by independent particles, moved to HSE06's gap, without excitons, local fields, phonons or spin–orbit coupling", "program": "dft", "known_error": "In our tests on 54 crystals with direct gaps over 1.2 eV, it missed the refractive index measured below the gap by 3% on average, while Abbe numbers were about a quarter too high, and absorption near the edge was often only half the measured."}, "notes": ["The onsets share the error of HSE06's gap. In our tests on 80 compounds of Cu or Ag, HSE06 missed the measured gap by 0.35 eV on average, and was usually too narrow.", "The remaining notes are on the crystal's structure and ground state.", "r²SCAN+rVV10 puts Cu's and Ag's filled d levels too high, so such a compound's gap is typically 1 to 2 eV too narrow, and can close.", "With spin–orbit coupling a gap in r²SCAN+rVV10 is usually too narrow, so it needn't be nearer the real one than the gap without."], "caution": "Some of these results are doubtful; see the notes after them.", "structure": {"cell": {"a": 6.576, "c": 13.238}, "sites": [["Na", "2a", 0, 0, 0], ["Li", "2c", 0, 0.5, 0.25], ["Ag", "2b", 0, 0, 0.5], ["Ag", "2d", 0, 0.5, 0.75], ["I", "8g", 0.2325, 0.2442, 0.3669]], "relaxed_in": "r²SCAN+rVV10", "starting_structure": "a calculated one from the Alexandria database"}, "values": {"refractive_index_at_long_wavelengths": 1.92, "electronic_permittivity": 3.69, "refractive_index_at_589_nm": 1.99, "refractive_index_at_589_nm_by_polarisation": {"across c": 1.98, "along c": 1.99}, "birefringence_at_long_wavelengths": 0.008, "birefringence_at_589_nm": 0.01, "abbe_number": 20, "onset_of_direct_absorption_at_1_per_μm_eV": 3.66, "onset_above_band_gap_eV": 0.02, "onset_of_direct_absorption_at_10_per_μm_eV": 4.62, "direct_absorption_at_589_nm_per_μm": 0, "efficiency_of_an_ideal_solar_cell_0.5_μm_thick_by_direct_absorption_percent": 0.6}, "ground_state": {"method": "r²SCAN+rVV10", "program": "dft", "energy_above_hull_meV_per_atom": 50, "magnetic_order": "none"}, "notes_on_the_results": {"notes": ["Every transition is moved up by 0.70 eV, which makes the least direct gap 3.65 eV, as in HSE06. That is also its band gap.", "The transition across r²SCAN+rVV10's least direct gap, at Γ, is allowed: its Kane energy 2|p|²/m is 5.72 eV, as a mean over polarisations (5.7 across c and 5.8 along c). That is summed over the 3 transitions within about 0.03 eV of the lowest.", "Up to 11 eV, the mean ε₂, smoothed by 0.1 eV, has peaks of 3.2 at 5.2 eV and 8.2 at 8.2 eV.", "Spin–orbit coupling, which is left out, narrows the least direct gap by 0.29 eV, and may move the onsets by as much."]}, "run_times": {"this_property": ["HSE06 single point with band energies (8 atoms, 32 k-points, bands at 2 k-points): 15 s on 16 vCPUs (Intel Xeon).", "r²SCAN+rVV10 single point with independent-particle optics (8 atoms, 75 k-points, 108 bands, k·p interpolation between the k-points): 67 s on 4 vCPUs (Intel Xeon).", "r²SCAN+rVV10 single point with independent-particle optics (8 atoms, 75 k-points, 1 k-point for the optics, 20 empty bands): 63 s on 4 vCPUs (Intel Xeon).", "Together these used 13 vCPU-minutes."]}}